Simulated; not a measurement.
{"formula": "CuSc5S8", "space_group": "F-43m", "property": "relaxed structure and formation energy", "method": {"name": "r²SCAN", "program": "dft", "known_error": "On compounds other than oxides and halides in our tests, it missed measured formation enthalpies by 0.06 eV per atom and volumes by 1.6% on average. Its competing phases and elements may have used any of our builds. Put on one zero, their energies agreed within 0.13 meV per atom in nine of ten, but about one magnetic run in fifty ended in another state."}, "notes": ["A learned potential took the relaxation's first steps, and DFT finished it. No distortion of lower symmetry was looked for, except any that an order of spins or orbitals brings, so the crystal may be unstable against one.", "The hull is built from a list of measured and predicted phases of these elements, in the same method. Most of those were relaxed by a learned potential and then loosely by DFT, which in a few left the potential's cell as it was.", "In our tests the cohesive energies of 22 transition metals missed by 0.4 eV per atom on average, and a compound carries its elements' errors in proportion.", "A label such as Sc1 counts that element's sites, in the structure's order.", "The formation energy is relative to fcc Cu, hcp Sc (ferromagnetic in r²SCAN, unlike the real metal; the moments lower that metal by about 40 meV per Sc atom) and orthorhombic S₈.", "Our list of phases has no other structure of this formula, so none was compared.", "r²SCAN puts Cu's and Ag's filled d levels too high, so such a compound's gap is typically 0.6 to 1.1 eV too narrow, and can close."], "values": {"formation_energy_eV_per_atom": -1.956, "energy_above_hull_meV_per_atom": 40, "cohesive_energy_eV_per_atom": 5.36, "band_gap_eV": 1.23, "gap_is_direct": true, "least_direct_gap_eV": 1.23, "density_g_per_cm3": 3.06, "volume_Å3_per_atom": 21.13, "magnetic_order": "none", "dimensions_of_bonding": 3, "is_polar": false, "nearest_neighbours_Å": {"Cu–S": 2.35, "Sc–S": 2.44}, "neighbours": {"Cu": "4 S at 2.35 Å [CuS₄ tetrahedron]", "Sc1": "4 S at 2.44 Å [ScS₄ tetrahedron]", "Sc2": "6 S (3 at 2.55 and 3 at 2.62 Å) [ScS₆ octahedron, angles 84 to 93°]", "S1": "4 Sc (1 at 2.44 and 3 at 2.62 Å)", "S2": "1 Cu at 2.35 Å and 3 Sc at 2.55 Å"}, "shortest_distances_of_other_pairs_Å": {"Sc–Sc": 3.58}, "lowest_mixture_of_other_formulas": [{"formula": "Sc2S3", "space_group": "Fddd", "share_of_atoms": 0.714, "formation_energy_eV_per_atom": -2.197, "structure_is_from": "the Materials Project"}, {"formula": "CuScS2", "space_group": "P3m1", "share_of_atoms": 0.286, "formation_energy_eV_per_atom": -1.493, "structure_is_from": "the Materials Project"}], "energy_above_that_mixture_meV_per_atom": 40}, "structure": {"cell": {"a": 10.577}, "sites": [["Cu", "4a", 0, 0, 0], ["Sc", "4c", 0.25, 0.25, 0.25], ["Sc", "16e", 0.6304, 0.6304, 0.6304], ["S", "16e", 0.3832, 0.3832, 0.3832], ["S", "16e", 0.8715, 0.8715, 0.8715]], "relaxed_in": "r²SCAN", "before_relaxation": {"source": "a calculated one from the Alexandria database", "space_group": "F-43m", "cell": {"a": 10.61}, "sites": [["Cu", "4a", 0, 0, 0], ["Sc", "4c", 0.25, 0.25, 0.25], ["Sc", "16e", 0.6304, 0.6304, 0.6304], ["S", "16e", 0.3833, 0.3833, 0.3833], ["S", "16e", 0.8714, 0.8714, 0.8714]]}}, "notes_on_the_results": {"notes": ["Through its 4 S, Cu shares corners with 12 Sc. Through its 4 S, Sc1 shares corners with 12 Sc (Sc–S–Sc 121°). Through its 6 S, Sc2 shares edges with 6 Sc, and corners with 3 Cu and 3 Sc (Sc–S–Sc 121°).", "The relaxed crystal is itself among the listed phases, one from Alexandria.", "No moments survive from a start with parallel spins.", "The band gap is direct, at Γ."]}, "run_times": {"relaxation_and_ground_state": ["The learned potential PET-MAD, first guess at the structure, which DFT may not use (14 atoms): 17 s on 4 vCPUs (AMD EPYC).", "r²SCAN single point, 2 runs (14 atoms): 14 s (5×5×5 k-mesh) and 17 s (3×3×3 k-mesh, spin-polarised) on 4 vCPUs (AMD EPYC).", "r²SCAN relaxation (14 atoms, 3×3×3 k-mesh, 5 steps): 14 s on 4 vCPUs (AMD EPYC).", "r²SCAN single point with band energies, 2 runs (14 atoms, 3×3×3 k-mesh): 9 s (bands at 2 k-points) and 16 s (bands at 20 k-points) on 4 vCPUs (AMD EPYC).", "Together these used 5.8 vCPU-minutes."]}}